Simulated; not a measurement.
{"material": "amorphous Ti₁O₁.₇₁N₀.₁₉ on InGaAs₂", "family": "amorphous insulators on silicon, germanium and other cubic channels", "design": {"channel": "InGaAs2", "host": "Ti", "guest": null, "share": 0.5, "nitrogen": 0.1}, "what": "one periodic stack of amorphous Ti₁O₁.₇₁N₀.₁₉ and InGaAs₂(001), with two interfaces", "formula": "Ga24In24Ti50As40N10O97", "method": "A stack is periodic, with two abrupt interfaces on InGaAs₂(001), and has no native oxide, interlayer, hydrogen or fixed charge. Both of the channel's faces end in Ga and In. The insulator has just enough extra anions to take the electrons of the faces' cut bonds. The channel is an unstrained, ordered cell of eight atoms, and not a random alloy. The insulator was melted and quenched between the faces by the learned potential PET-MAD, with every mass set to 25 u, under restraints that keep the channel whole, its back bonds free of anions, the anions apart and the film unpolarised. Then r²SCAN relaxed it for up to about eight steps at one k-point, with the channel's inner planes held, and lined up the two sides by the potentials at their atoms. The insulator's edges are medians over 6 cells of the glass alone, which PET-MAD quenched and r²SCAN relaxed. They are from PBE0 with 1/ε∞ of exact exchange, in one snapshot of PET-MAD's zero-point and 300 K vibrations. The channel's edges are HSE06's at r²SCAN's lattice, with the valence edge raised as spin–orbit coupling raises r²SCAN's. The code is our DFT code, but for the channel's lattice and spin–orbit shift and the glass's ε∞, which are VASP's.", "check_against_measurements": {"summary": "This method failed its check, against internal photoemission from one group on 12 channels and photoemission from seven groups on silicon. Between channels, a change in the insulator's conduction edge over the channel's valence edge was 0.68 eV off (root mean square), where 0.5 was allowed and predicting no change gives 0.70. A change of insulator was 0.69 eV off for electrons, against 0.64, and 0.87 for holes, against 0.92. Without silica, both were about twice as far off as predicting no change. Against internal photoemission, the conduction edges of insulators other than silica lay 0.5 eV too low on silicon, on average, and 0.5 eV too high on germanium. Barriers for holes were 0.7 eV too high on average, and Al₂O₃'s and HfO₂'s on silicon 0.9 to 2.3 eV too high. Nine of the alloy channels weren't compared, SiGe among them. The channel's gap, which the barrier for electrons subtracts, is unchecked, as are the density, the permittivity and the bonds.", "properties": {}}, "caveats": ["The potential feels no long-range field, and it sets where the ions near the interface end up, and so the interface's dipole. Melting eight pairs again in r²SCAN moved their mean barriers by up to 0.7 eV, and the standard errors leave that out.", "A stack has a gap if r²SCAN gives it over 0.3 eV at its one k-point. The others are averaged in, and the mean is unsound if they are the majority.", "By our own rule, a cell is partly crystallised if its cations' strongest Bragg peak is over half a perfect crystal's. Glassy ones have 0.15 to 0.4 of it, and some lie between.", "The hybrid's gaps of these glasses can miss those of real films by about 2 eV either way. Silica's is 9.9 eV against a measured 8.9 (Afanas'ev and Stesmans, 2000)."], "this_stack": {"electron_barrier_ev": 1.705, "hole_barrier_ev": 1.687, "r2scan_gap_at_one_k_point_ev": 1.486}, "mean_of_all_stacks": {"electron_barrier_ev": 1.251, "hole_barrier_ev": 2.14, "percent_with_a_gap": 100.0}, "partly_crystallised": false, "strongest_bragg_peak_of_the_cations": 0.201, "mean_atom_of_the_channel_faces": {"bonds_to_insulator_anions": 2.062, "bonds_to_insulator_cations": 0.312, "bonds_along_the_face": 0.0, "share_with_under_four_bonds": 0.125}, "largest_force_left_ev_angstrom": 0.211, "quench_ps": 14.1, "structure_from_learned_potential": {"lattice_angstrom": [[11.782, 0.0, 0.0], [0.0, 11.782, 0.0], [0.0, 0.0, 31.834]], "sites_fractional": [["Ga", 0.0304, 0.0403, 0.4575], ["In", 0.2683, 0.2795, 0.477], ["Ga", 0.0455, 0.5443, 0.4633], ["In", 0.2569, 0.7619, 0.4647], ["Ga", 0.4666, 0.9472, 0.4539], ["In", 0.739, 0.2593, 0.4661], ["Ga", 0.4873, 0.5201, 0.455], ["In", 0.6985, 0.7058, 0.4677], ["As", 0.124, 0.3799, 0.4217], ["As", 0.3853, 0.1286, 0.4241], ["As", 0.1209, 0.885, 0.417], ["As", 0.373, 0.6388, 0.4095], ["As", 0.6154, 0.3837, 0.4164], ["As", 0.8812, 0.1406, 0.4186], ["As", 0.6189, 0.8624, 0.4138], ["As", 0.8837, 0.6341, 0.4233], ["Ga", 0.0038, 0.2601, 0.3719], ["In", 0.2574, 0.0076, 0.371], ["Ga", 0.9999, 0.7563, 0.3722], ["In", 0.2468, 0.4973, 0.3693], ["Ga", 0.5006, 0.2472, 0.3723], ["In", 0.7519, 0.0026, 0.3711], ["Ga", 0.4993, 0.7506, 0.3667], ["In", 0.7586, 0.5047, 0.3713], ["As", 0.1151, 0.125, 0.3238], ["As", 0.385, 0.375, 0.3238], ["As", 0.1151, 0.625, 0.3238], ["As", 0.385, 0.875, 0.3238], ["As", 0.6151, 0.125, 0.3238], ["As", 0.885, 0.375, 0.3238], ["As", 0.6151, 0.625, 0.3238], ["As", 0.885, 0.875, 0.3238], ["Ga", 0.0, 0.0, 0.2776], ["In", 0.25, 0.25, 0.2776], ["Ga", 0.0, 0.5, 0.2776], ["In", 0.25, 0.75, 0.2776], ["Ga", 0.5, 0.0, 0.2776], ["In", 0.75, 0.25, 0.2776], ["Ga", 0.5, 0.5, 0.2776], ["In", 0.75, 0.75, 0.2776], ["As", 0.1151, 0.375, 0.2313], ["As", 0.385, 0.125, 0.2313], ["As", 0.1151, 0.875, 0.2313], ["As", 0.385, 0.625, 0.2313], ["As", 0.6151, 0.375, 0.2313], ["As", 0.885, 0.125, 0.2313], ["As", 0.6151, 0.875, 0.2313], ["As", 0.885, 0.625, 0.2313], ["Ga", 0.0, 0.25, 0.185], ["In", 0.25, 0.0, 0.185], ["Ga", 0.0, 0.75, 0.185], ["In", 0.25, 0.5, 0.185], ["Ga", 0.5, 0.25, 0.185], ["In", 0.75, 0.0, 0.185], ["Ga", 0.5, 0.75, 0.185], ["In", 0.75, 0.5, 0.185], ["As", 0.1151, 0.125, 0.1388], ["As", 0.385, 0.375, 0.1388], ["As", 0.1151, 0.625, 0.1388], ["As", 0.385, 0.875, 0.1388], ["As", 0.6151, 0.125, 0.1388], ["As", 0.885, 0.375, 0.1388], ["As", 0.6151, 0.625, 0.1388], ["As", 0.885, 0.875, 0.1388], ["Ga", 0.995, 0.0047, 0.0927], ["In", 0.2575, 0.2404, 0.0941], ["Ga", 0.996, 0.4993, 0.0933], ["In", 0.2465, 0.7557, 0.091], ["Ga", 0.4953, 0.0009, 0.0925], ["In", 0.7489, 0.2518, 0.0911], ["Ga", 0.5017, 0.5022, 0.0924], ["In", 0.7507, 0.7473, 0.0931], ["As", 0.1133, 0.3642, 0.0535], ["As", 0.3749, 0.1131, 0.042], ["As", 0.1091, 0.8854, 0.0458], ["As", 0.3932, 0.6354, 0.0464], ["As", 0.6137, 0.3789, 0.0442], ["As", 0.8795, 0.1238, 0.0444], ["As", 0.6191, 0.8806, 0.0485], ["As", 0.8743, 0.6148, 0.0462], ["Ga", 0.0161, 0.2418, 0.0022], ["In", 0.2095, 0.0251, 0.9921], ["Ga", 0.9893, 0.7519, 0.0069], ["In", 0.2584, 0.4861, 0.0157], ["Ga", 0.4823, 0.2586, 0.0039], ["In", 0.7628, 0.979, 0.9971], ["Ga", 0.5262, 0.7509, 0.0006], ["In", 0.7279, 0.5187, 0.994], ["O", 0.7916, 0.9551, 0.6645], ["O", 0.2026, 0.2574, 0.6714], ["Ti", 0.8201, 0.169, 0.5663], ["O", 0.2114, 0.0546, 0.8367], ["O", 0.542, 0.392, 0.9107], ["Ti", 0.1099, 0.5939, 0.9449], ["Ti", 0.1329, 0.4016, 0.6765], ["Ti", 0.7483, 0.0223, 0.7887], ["O", 0.0281, 0.7889, 0.8284], ["O", 0.1065, 0.6388, 0.9983], ["O", 0.6836, 0.2637, 0.872], ["Ti", 0.8393, 0.2342, 0.8447], ["Ti", 0.144, 0.7383, 0.7938], ["Ti", 0.8184, 0.8151, 0.6478], ["Ti", 0.8148, 0.3359, 0.6408], ["O", 0.705, 0.8389, 0.51], ["O", 0.3652, 0.286, 0.8986], ["Ti", 0.0308, 0.3245, 0.5934], ["N", 0.5821, 0.1228, 0.6753], ["O", 0.1624, 0.2174, 0.5821], ["Ti", 0.0795, 0.3833, 0.8273], ["O", 0.9711, 0.1812, 0.5558], ["Ti", 0.519, 0.0226, 0.8252], ["O", 0.9549, 0.3517, 0.9688], ["O", 0.8432, 0.4127, 0.8619], ["O", 0.3945, 0.6566, 0.6362], ["Ti", 0.4052, 0.4728, 0.6463], ["Ti", 0.7128, 0.7806, 0.8319], ["N", 0.9759, 0.7761, 0.6522], ["O", 0.0295, 0.9587, 0.8901], ["Ti", 0.3675, 0.4249, 0.9302], ["O", 0.476, 0.8054, 0.9462], ["O", 0.2184, 0.8287, 0.643], ["N", 0.0957, 0.4683, 0.5988], ["O", 0.6073, 0.6913, 0.8016], ["O", 0.3963, 0.4162, 0.4812], ["Ti", 0.9964, 0.5389, 0.7379], ["Ti", 0.1644, 0.539, 0.547], ["Ti", 0.3024, 0.9366, 0.8194], ["O", 0.5113, 0.8738, 0.6505], ["O", 0.0181, 0.0095, 0.7965], ["Ti", 0.9234, 0.8986, 0.5493], ["N", 0.3658, 0.3833, 0.5989], ["Ti", 0.9322, 0.4068, 0.9175], ["O", 0.4661, 0.3556, 0.6753], ["O", 0.4834, 0.265, 0.8354], ["Ti", 0.4641, 0.0299, 0.6547], ["O", 0.7815, 0.2916, 0.7963], ["Ti", 0.6961, 0.5528, 0.6881], ["O", 0.6289, 0.5781, 0.8826], ["Ti", 0.6856, 0.4241, 0.888], ["O", 0.0309, 0.9455, 0.5891], ["Ti", 0.3848, 0.9637, 0.5503], ["O", 0.5516, 0.4373, 0.5458], ["Ti", 0.3973, 0.4402, 0.5422], ["O", 0.4286, 0.9183, 0.8568], ["O", 0.13, 0.1504, 0.487], ["O", 0.2113, 0.6097, 0.8164], ["O", 0.6493, 0.9593, 0.9471], ["N", 0.3943, 0.8617, 0.4969], ["O", 0.8065, 0.6438, 0.8271], ["O", 0.2089, 0.6823, 0.9121], ["Ti", 0.1007, 0.0878, 0.5398], ["O", 0.8948, 0.6056, 0.6007], ["O", 0.7686, 0.0635, 0.7367], ["O", 0.8717, 0.3551, 0.583], ["O", 0.5429, 0.0721, 0.8838], ["O", 0.6337, 0.1254, 0.8046], ["O", 0.1714, 0.1427, 0.7504], ["O", 0.0893, 0.4083, 0.7311], ["Ti", 0.524, 0.228, 0.9], ["Ti", 0.0783, 0.8955, 0.6421], ["O", 0.8086, 0.4814, 0.6629], ["Ti", 0.5887, 0.2974, 0.7008], ["O", 0.6561, 0.4528, 0.8204], ["O", 0.6248, 0.6529, 0.97], ["O", 0.6985, 0.7208, 0.6686], ["Ti", 0.3571, 0.3633, 0.8399], ["O", 0.5352, 0.1977, 0.9546], ["Ti", 0.549, 0.9187, 0.9104], ["O", 0.2383, 0.9276, 0.9375], ["O", 0.8795, 0.02, 0.9435], ["O", 0.0676, 0.4054, 0.881], ["O", 0.6767, 0.364, 0.6135], ["O", 0.798, 0.1644, 0.6235], ["O", 0.4412, 0.667, 0.8632], ["Ti", 0.2046, 0.1184, 0.6953], ["O", 0.3634, 0.2419, 0.5332], ["O", 0.5428, 0.9824, 0.5514], ["O", 0.9232, 0.7487, 0.5295], ["O", 0.2659, 0.4833, 0.6715], ["O", 0.8571, 0.8224, 0.9798], ["O", 0.7938, 0.0147, 0.5527], ["N", 0.5435, 0.6383, 0.4908], ["Ti", 0.4614, 0.7092, 0.5331], ["O", 0.0313, 0.5471, 0.6785], ["N", 0.0895, 0.138, 0.9653], ["O", 0.2234, 0.3223, 0.8158], ["O", 0.983, 0.4855, 0.7992], ["Ti", 0.5496, 0.726, 0.6363], ["N", 0.0015, 0.9788, 0.5103], ["O", 0.0047, 0.5135, 0.5204], ["O", 0.404, 0.025, 0.7893], ["O", 0.8376, 0.8407, 0.8767], ["O", 0.2453, 0.0247, 0.5452], ["Ti", 0.9961, 0.1027, 0.9208], ["O", 0.1417, 0.6769, 0.5893], ["Ti", 0.6974, 0.3993, 0.5583], ["O", 0.76, 0.5347, 0.5309], ["O", 0.5735, 0.7448, 0.579], ["O", 0.7898, 0.8312, 0.592], ["Ti", 0.3204, 0.2299, 0.5862], ["O", 0.6223, 0.8019, 0.8826], ["O", 0.8385, 0.0777, 0.8353], ["Ti", 0.289, 0.6398, 0.8638], ["Ti", 0.2834, 0.7294, 0.6073], ["Ti", 0.9062, 0.868, 0.9262], ["Ti", 0.1585, 0.8443, 0.9043], ["O", 0.0662, 0.6694, 0.7514], ["Ti", 0.6725, 0.8978, 0.5576], ["Ti", 0.0263, 0.6215, 0.628], ["O", 0.2185, 0.4123, 0.5265], ["O", 0.3647, 0.8304, 0.5762], ["Ti", 0.8205, 0.5086, 0.8051], ["O", 0.0964, 0.0213, 0.6746], ["O", 0.9255, 0.2272, 0.8988], ["Ti", 0.5443, 0.5747, 0.8286], ["O", 0.8227, 0.8716, 0.7981], ["O", 0.6289, 0.9171, 0.8086], ["N", 0.7242, 0.2578, 0.5297], ["O", 0.4306, 0.5702, 0.9386], ["O", 0.5455, 0.2715, 0.7538], ["O", 0.3441, 0.053, 0.6888], ["O", 0.0371, 0.7824, 0.9387], ["Ti", 0.7359, 0.1017, 0.6785], ["O", 0.157, 0.6328, 0.49], ["O", 0.8369, 0.5477, 0.747], ["O", 0.3778, 0.3657, 0.9849], ["O", 0.3049, 0.4821, 0.8771], ["O", 0.3974, 0.091, 0.6052], ["O", 0.7674, 0.4411, 0.9364], ["O", 0.2372, 0.8089, 0.8541], ["O", 0.2388, 0.8482, 0.7761], ["O", 0.9907, 0.3167, 0.6485], ["O", 0.4311, 0.479, 0.8106], ["Ti", 0.1131, 0.1274, 0.8011], ["Ti", 0.6182, 0.287, 0.8024], ["Ti", 0.8907, 0.6027, 0.5442], ["N", 0.3465, 0.6027, 0.5491], ["Ti", 0.5336, 0.6657, 0.9183], ["O", 0.5648, 0.5631, 0.6535], ["O", 0.0067, 0.2436, 0.8205], ["O", 0.6356, 0.4471, 0.7195], ["Ti", 0.9443, 0.9125, 0.8327], ["O", 0.2146, 0.4771, 0.9514], ["O", 0.7513, 0.2647, 0.6904], ["O", 0.9685, 0.5554, 0.929]]}, "structure_after_r2scan": {"lattice_angstrom": [[11.782, 0.0, 0.0], [0.0, 11.782, 0.0], [0.0, 0.0, 31.834]], "sites_fractional": [["Ga", 0.0288, 0.0363, 0.4564], ["In", 0.2616, 0.2688, 0.4736], ["Ga", 0.0462, 0.5367, 0.4629], ["In", 0.252, 0.7553, 0.4595], ["Ga", 0.4686, 0.9397, 0.4508], ["In", 0.7376, 0.2552, 0.4654], ["Ga", 0.4859, 0.5115, 0.4528], ["In", 0.7005, 0.6938, 0.4673], ["As", 0.1197, 0.374, 0.4205], ["As", 0.3881, 0.1234, 0.4229], ["As", 0.1162, 0.8821, 0.4151], ["As", 0.3732, 0.6329, 0.4075], ["As", 0.6156, 0.3788, 0.4151], ["As", 0.8804, 0.1374, 0.4179], ["As", 0.622, 0.854, 0.4131], ["As", 0.8866, 0.6316, 0.4228], ["Ga", 0.0011, 0.2572, 0.3711], ["In", 0.2565, 0.006, 0.3707], ["Ga", 0.9978, 0.7537, 0.3711], ["In", 0.2431, 0.4931, 0.3689], ["Ga", 0.4992, 0.2447, 0.3714], ["In", 0.7497, 0.9998, 0.3713], ["Ga", 0.4983, 0.7493, 0.3661], ["In", 0.759, 0.5039, 0.3715], ["As", 0.1151, 0.125, 0.3238], ["As", 0.385, 0.375, 0.3238], ["As", 0.1151, 0.625, 0.3238], ["As", 0.385, 0.875, 0.3238], ["As", 0.6151, 0.125, 0.3238], ["As", 0.885, 0.375, 0.3238], ["As", 0.6151, 0.625, 0.3238], ["As", 0.885, 0.875, 0.3238], ["Ga", 0.0, 0.0, 0.2776], ["In", 0.25, 0.25, 0.2776], ["Ga", 0.0, 0.5, 0.2776], ["In", 0.25, 0.75, 0.2776], ["Ga", 0.5, 0.0, 0.2776], ["In", 0.75, 0.25, 0.2776], ["Ga", 0.5, 0.5, 0.2776], ["In", 0.75, 0.75, 0.2776], ["As", 0.1151, 0.375, 0.2313], ["As", 0.385, 0.125, 0.2313], ["As", 0.1151, 0.875, 0.2313], ["As", 0.385, 0.625, 0.2313], ["As", 0.6151, 0.375, 0.2313], ["As", 0.885, 0.125, 0.2313], ["As", 0.6151, 0.875, 0.2313], ["As", 0.885, 0.625, 0.2313], ["Ga", 0.0, 0.25, 0.185], ["In", 0.25, 0.0, 0.185], ["Ga", 0.0, 0.75, 0.185], ["In", 0.25, 0.5, 0.185], ["Ga", 0.5, 0.25, 0.185], ["In", 0.75, 0.0, 0.185], ["Ga", 0.5, 0.75, 0.185], ["In", 0.75, 0.5, 0.185], ["As", 0.1151, 0.125, 0.1388], ["As", 0.385, 0.375, 0.1388], ["As", 0.1151, 0.625, 0.1388], ["As", 0.385, 0.875, 0.1388], ["As", 0.6151, 0.125, 0.1388], ["As", 0.885, 0.375, 0.1388], ["As", 0.6151, 0.625, 0.1388], ["As", 0.885, 0.875, 0.1388], ["Ga", 0.9975, 0.0044, 0.093], ["In", 0.2609, 0.2376, 0.0943], ["Ga", 0.9996, 0.4965, 0.0945], ["In", 0.2511, 0.7526, 0.0909], ["Ga", 0.4996, 0.9983, 0.0919], ["In", 0.7498, 0.2506, 0.0906], ["Ga", 0.5033, 0.5018, 0.0914], ["In", 0.7491, 0.7482, 0.0934], ["As", 0.1199, 0.3662, 0.0544], ["As", 0.3801, 0.1112, 0.0422], ["As", 0.1137, 0.8846, 0.0472], ["As", 0.3988, 0.6369, 0.0445], ["As", 0.6158, 0.3773, 0.0429], ["As", 0.8872, 0.1255, 0.0443], ["As", 0.6266, 0.883, 0.0461], ["As", 0.8728, 0.6074, 0.0492], ["Ga", 0.03, 0.2399, 0.0033], ["In", 0.2201, 0.018, 0.9923], ["Ga", 0.9903, 0.7445, 0.0142], ["In", 0.2603, 0.4888, 0.0148], ["Ga", 0.4825, 0.258, 0.002], ["In", 0.782, 0.9751, 0.9962], ["Ga", 0.5368, 0.7493, 0.9989], ["In", 0.7373, 0.5118, 0.993], ["O", 0.788, 0.9459, 0.6599], ["O", 0.2096, 0.2482, 0.6691], ["Ti", 0.822, 0.1636, 0.5644], ["O", 0.2387, 0.0484, 0.8349], ["O", 0.5826, 0.3802, 0.9131], ["Ti", 0.1208, 0.6171, 0.9421], ["Ti", 0.1454, 0.3933, 0.6742], ["Ti", 0.7752, 0.0176, 0.7862], ["O", 0.0637, 0.7948, 0.8314], ["O", 0.1084, 0.6471, 0.997], ["O", 0.7128, 0.258, 0.8698], ["Ti", 0.8619, 0.2281, 0.8457], ["Ti", 0.1692, 0.7424, 0.7919], ["Ti", 0.8113, 0.8037, 0.6432], ["Ti", 0.8372, 0.3366, 0.6426], ["O", 0.7079, 0.8353, 0.5063], ["O", 0.3897, 0.2969, 0.8975], ["Ti", 0.0354, 0.319, 0.5894], ["N", 0.5929, 0.1186, 0.6764], ["O", 0.16, 0.2071, 0.5799], ["Ti", 0.1085, 0.3717, 0.8308], ["O", 0.9717, 0.1817, 0.5512], ["Ti", 0.5489, 0.0274, 0.8242], ["O", 0.978, 0.3545, 0.9702], ["O", 0.8745, 0.4057, 0.8629], ["O", 0.3848, 0.7003, 0.6442], ["Ti", 0.4114, 0.4402, 0.6418], ["Ti", 0.7434, 0.7774, 0.8314], ["N", 0.9679, 0.7799, 0.6484], ["O", 0.0503, 0.9652, 0.8882], ["Ti", 0.367, 0.4347, 0.9301], ["O", 0.4965, 0.8045, 0.9434], ["O", 0.2056, 0.8634, 0.6401], ["N", 0.0992, 0.4637, 0.5974], ["O", 0.635, 0.6921, 0.8015], ["O", 0.3942, 0.4038, 0.4768], ["Ti", 0.0249, 0.5317, 0.7395], ["Ti", 0.1811, 0.5352, 0.5439], ["Ti", 0.3343, 0.9373, 0.8154], ["O", 0.5257, 0.8846, 0.6408], ["O", 0.0423, 0.0042, 0.7932], ["Ti", 0.9192, 0.8965, 0.5485], ["N", 0.366, 0.3589, 0.5943], ["Ti", 0.9604, 0.4041, 0.9182], ["O", 0.466, 0.3237, 0.672], ["O", 0.5105, 0.2611, 0.8356], ["Ti", 0.4702, 0.0318, 0.6529], ["O", 0.8137, 0.2936, 0.797], ["Ti", 0.6803, 0.5226, 0.6556], ["O", 0.6522, 0.5729, 0.8831], ["Ti", 0.7147, 0.4212, 0.8879], ["O", 0.0253, 0.9603, 0.5869], ["Ti", 0.3814, 0.9461, 0.5416], ["O", 0.5556, 0.423, 0.5427], ["Ti", 0.4009, 0.4147, 0.5375], ["O", 0.4603, 0.9185, 0.8532], ["O", 0.1299, 0.1386, 0.4856], ["O", 0.2453, 0.6185, 0.8122], ["O", 0.6752, 0.9564, 0.9449], ["N", 0.3875, 0.85, 0.4909], ["O", 0.8332, 0.6397, 0.8285], ["O", 0.235, 0.6897, 0.9092], ["Ti", 0.0979, 0.0783, 0.54], ["O", 0.8987, 0.6014, 0.5976], ["O", 0.7908, 0.0558, 0.7333], ["O", 0.8766, 0.3517, 0.5826], ["O", 0.5698, 0.0722, 0.8828], ["O", 0.6643, 0.1271, 0.8009], ["O", 0.1937, 0.1435, 0.7497], ["O", 0.1101, 0.3995, 0.7295], ["Ti", 0.5451, 0.2284, 0.9007], ["Ti", 0.0582, 0.9094, 0.6418], ["O", 0.8342, 0.4769, 0.6626], ["Ti", 0.5991, 0.2905, 0.6982], ["O", 0.6872, 0.4506, 0.8216], ["O", 0.6394, 0.6508, 0.9703], ["O", 0.6852, 0.6943, 0.6542], ["Ti", 0.3843, 0.363, 0.8398], ["O", 0.5372, 0.1888, 0.9548], ["Ti", 0.5747, 0.9161, 0.9082], ["O", 0.2525, 0.9298, 0.9357], ["O", 0.9042, 0.0146, 0.9448], ["O", 0.0971, 0.3857, 0.8851], ["O", 0.6866, 0.3956, 0.6157], ["O", 0.7999, 0.1641, 0.6214], ["O", 0.4694, 0.6652, 0.8622], ["Ti", 0.2082, 0.1113, 0.694], ["O", 0.3651, 0.2363, 0.5278], ["O", 0.5351, 0.9762, 0.5424], ["O", 0.9272, 0.7471, 0.5275], ["O", 0.2763, 0.4744, 0.6667], ["O", 0.8798, 0.8157, 0.9787], ["O", 0.7879, 0.0118, 0.5507], ["N", 0.5443, 0.6282, 0.4882], ["Ti", 0.4548, 0.6934, 0.5291], ["O", 0.0497, 0.5443, 0.6787], ["N", 0.1062, 0.1381, 0.9666], ["O", 0.2515, 0.3181, 0.816], ["O", 0.023, 0.4818, 0.8032], ["Ti", 0.5362, 0.7296, 0.6294], ["N", 0.9962, 0.9735, 0.5085], ["O", 0.0054, 0.5104, 0.5192], ["O", 0.4351, 0.03, 0.787], ["O", 0.8605, 0.8421, 0.8753], ["O", 0.2507, 0.0265, 0.5448], ["Ti", 0.0171, 0.1013, 0.9213], ["O", 0.1503, 0.6698, 0.5919], ["Ti", 0.7024, 0.4021, 0.5561], ["O", 0.7606, 0.5315, 0.5274], ["O", 0.5652, 0.7439, 0.5716], ["O", 0.7838, 0.8246, 0.5873], ["Ti", 0.3208, 0.2099, 0.5809], ["O", 0.6476, 0.7957, 0.8821], ["O", 0.8648, 0.0719, 0.8335], ["Ti", 0.3159, 0.646, 0.8613], ["Ti", 0.2726, 0.7522, 0.6125], ["Ti", 0.9285, 0.8651, 0.9254], ["Ti", 0.1821, 0.8497, 0.8983], ["O", 0.0869, 0.6696, 0.7518], ["Ti", 0.666, 0.8919, 0.5531], ["Ti", 0.0348, 0.5992, 0.6252], ["O", 0.2126, 0.4016, 0.5236], ["O", 0.3542, 0.8165, 0.5701], ["Ti", 0.8569, 0.5005, 0.8084], ["O", 0.0832, 0.0297, 0.6775], ["O", 0.9409, 0.2232, 0.9011], ["Ti", 0.5751, 0.5736, 0.8283], ["O", 0.8516, 0.8662, 0.7964], ["O", 0.6585, 0.9193, 0.8088], ["N", 0.7284, 0.258, 0.5294], ["O", 0.4522, 0.5637, 0.9362], ["O", 0.5784, 0.2912, 0.754], ["O", 0.3454, 0.0415, 0.686], ["O", 0.0597, 0.7807, 0.9301], ["Ti", 0.7465, 0.0961, 0.6763], ["O", 0.1622, 0.6235, 0.4883], ["O", 0.8733, 0.5252, 0.7519], ["O", 0.3786, 0.3659, 0.9837], ["O", 0.3212, 0.4855, 0.8741], ["O", 0.4109, 0.0937, 0.6048], ["O", 0.7954, 0.4436, 0.9365], ["O", 0.274, 0.8117, 0.8515], ["O", 0.2623, 0.8535, 0.7731], ["O", 0.0009, 0.3091, 0.646], ["O", 0.4628, 0.4763, 0.8112], ["Ti", 0.1373, 0.1207, 0.8003], ["Ti", 0.6482, 0.2879, 0.8034], ["Ti", 0.8942, 0.6019, 0.5416], ["N", 0.3492, 0.579, 0.5441], ["Ti", 0.5571, 0.6643, 0.917], ["O", 0.5291, 0.5525, 0.6317], ["O", 0.0355, 0.2333, 0.8226], ["O", 0.632, 0.4535, 0.6998], ["Ti", 0.9689, 0.9141, 0.8318], ["O", 0.2254, 0.494, 0.95], ["O", 0.7599, 0.262, 0.6887], ["O", 0.9927, 0.5573, 0.9233]]}, "definitions": "The barrier for holes is the channel's valence edge less the insulator's, and that for electrons is the insulator's conduction edge less the channel's. By our own rule, the glass's valence edge passes over one filled level for every 20 anions, which in oxides usually puts it 0.2 to 0.7 eV under the highest, and with nitrogen can put it further. Its conduction edge passes over up to as many empty levels that are spread over fewer than ten atoms.", "run_times": ["r²SCAN and HSE06 on the channel's crystal in our DFT code (8 atoms): 279 s on 16 vCPUs (AMD EPYC).", "melt, quench and vibrations of the glass with PET-MAD, 6 runs (105 atoms): 2,280 to 2,873 s each on 4 vCPUs (AMD EPYC).", "r²SCAN relaxation of the glass in our DFT code, 6 runs (105 atoms): 161 to 489 s each on 16 vCPUs (AMD EPYC).", "levels of the glass in our DFT code, once with HSE06 and twice with dielectric-dependent PBE0, 6 runs (105 atoms): 326 to 529 s each on 16 vCPUs (AMD EPYC, Intel Xeon).", "melt and quench of the insulator on the channel with PET-MAD, 10 runs (245 atoms): 567 to 1,699 s each on 16 vCPUs (AMD EPYC, Intel Xeon).", "r²SCAN relaxation of the stack in our DFT code, 10 runs (245 atoms): 307 to 606 s each on 16 vCPUs (AMD EPYC, Intel Xeon)."]}